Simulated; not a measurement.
{"formula": "Ag2SeS3", "space_group": "Cc", "property": "orbital make-up of the electronic states", "method": {"name": "r²SCAN, with Löwdin's projections of the states", "program": "our DFT code", "known_error": "In our tests on 61 crystals, our DFT code and VASP agreed within 0.05 eV on a centre and 1 point on a share nine times in ten, but another choice of orbitals often changes a share by 10 to 60% of itself, and typically moves a centre by 0.1 eV, or by 0.3 for an early metal's d and 0.7 for a metal's p."}, "notes": ["Our DFT code projects the states on free atoms' orbitals, made orthogonal by Löwdin's method, and our own script averages over energy, so counts and shares are approximate.", "A shell's centre is the mean energy of the middle 80% of its filled states, over all its element's atoms, and its marks are the means around their 10% and 90% points. Its count includes its share of the bonds, so a formally empty shell has one too.", "Energies are from the valence-band top, and states are counted down to −12 eV, or −17 for Se 4p and S 3p. A shell may have gaps between its marks, so its centre is a mean and needn't be a level. Weight in a distant band can pull a mark far out, and the centre too.", "The shares of the highest filled and the lowest empty state are means over any states that are degenerate with them. Those within 0.3 eV can differ, since a flatter band nearby can outweigh that state.", "The rest of the states lies in shells that aren't named, such as most elements' outer s, or in no orbital, as between the atoms. Most metals' empty p shells aren't projected on, so their neighbours' counts and shares take in part of that weight.", "These states are calculated without spin–orbit coupling, which would split Se 4p.", "The remaining notes are on the crystal's structure and ground state.", "r²SCAN puts Cu's and Ag's filled d levels too high, so such a compound's gap is typically 0.6 to 1.1 eV too narrow, and can close."], "values": {"filled_shells": {"Ag 4d": {"electrons_per_atom": 9.8, "centre_eV": -3.12, "lower_mark_eV": -4.3, "upper_mark_eV": -1.4}, "Se 4p": {"electrons_per_atom": 3.5, "centre_eV": null, "lower_mark_eV": null, "upper_mark_eV": -2.3}, "S 3p": {"electrons_per_atom": 4.6, "centre_eV": -3.03, "lower_mark_eV": -6.0, "upper_mark_eV": -0.5}}, "shares_within_0.3_eV_of_the_valence_band_top_percent": {"S 3p": 67, "Ag 4d": 28, "Se 4p": 2, "the rest": 4}, "shares_within_0.3_eV_of_the_conduction_band_bottom_percent": {"S 3p": 42, "Se 4p": 28, "Ag 4d": 2, "the rest": 27}, "shares_of_the_highest_filled_state_percent": {"S 3p": 67, "Ag 4d": 28, "the rest": 5}, "shares_of_the_lowest_empty_state_percent": {"Se 4p": 31, "S 3p": 29, "Ag 4d": 1, "the rest": 39}}, "structure": {"cell": {"a": 6.632, "b": 11.277, "c": 7.858, "beta": 113.17}, "sites": [["Ag", "4a", 0, 0.0313, 0], ["Ag", "4a", 0.0461, 0.3007, 0.5504], ["Se", "4a", 0.0262, 0.36, 0.0594], ["S", "4a", 0.3929, 0.3785, 0.1849], ["S", "4a", 0.4215, 0.0173, 0.1646], ["S", "4a", 0.4692, 0.2845, 0.7267]], "relaxed_in": "r²SCAN", "starting_structure": "a calculated one from the Alexandria database"}, "ground_state": {"method": "r²SCAN", "program": "our DFT code", "energy_above_hull_meV_per_atom": 71, "magnetic_order": "none"}, "notes_on_the_results": {"notes": ["Part of Se 4p lies far down, among the s bands, which pull its lower mark down to −12.9 eV, and can pull its centre too, which comes out at −5.91 eV, so neither is given as a value."]}, "run_times": {"this_property": ["Our DFT code, r²SCAN single point with density of states (12 atoms, 100 k-points, 968-point k-mesh for the density of states): 57 s on 16 vCPUs (AMD EPYC)."]}}